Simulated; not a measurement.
{"formula": "IrCu8", "space_group": "I4/mmm", "property": "orbital make-up of the electronic states", "method": {"name": "r²SCAN, with Löwdin's projections of the states", "program": "our DFT code", "known_error": "In our tests on 61 crystals, our DFT code and VASP agreed within 0.05 eV on a centre and 1 point on a share nine times in ten, but another choice of orbitals often changes a share by 10 to 60% of itself, and typically moves a centre by 0.1 eV, or by 0.3 for an early metal's d and 0.7 for a metal's p."}, "notes": ["Our DFT code projects the states on free atoms' orbitals, made orthogonal by Löwdin's method, and our own script averages over energy, so counts and shares are approximate.", "A shell's centre is the mean energy of the middle 80% of its filled states, over all its element's atoms, and its marks are the means around their 10% and 90% points. Its count includes its share of the bonds, so a formally empty shell has one too.", "Energies are from the Fermi level, and states are counted down to −12 eV. A shell may have gaps between its marks, so its centre is a mean and needn't be a level. Weight in a distant band can pull a mark far out, and the centre too.", "Densities of states are of both spins, and are converged to about 5%, except beside narrow peaks and in dips. Those at the Fermi level are averaged over about 0.1 eV, so beside a steep edge they take in its tail.", "The rest of the states lies in shells that aren't named, such as most elements' outer s, or in no orbital, as between the atoms. Most metals' empty p shells aren't projected on, so their neighbours' counts and shares take in part of that weight.", "These states are calculated without spin–orbit coupling, which would split Ir 5d."], "caution": "The crystal's structure or ground state is in some doubt; see the notes after the results.", "structure": {"cell": {"a": 7.621, "c": 3.664}, "sites": [["Ir", "2a", 0, 0, 0], ["Cu", "8h", 0.3308, 0.3308, 0], ["Cu", "8i", 0.3364, 0, 0]], "relaxed_in": "r²SCAN", "starting_structure": "a calculated one from the Alexandria database"}, "values": {"filled_shells": {"Ir 5d": {"electrons_per_atom": 8.4, "centre_eV": -2.51, "lower_mark_eV": -5.2, "upper_mark_eV": -0.4}, "Cu 3d": {"electrons_per_atom": 9.8, "centre_eV": -2.83, "lower_mark_eV": -4.5, "upper_mark_eV": -1.4}}, "states_at_the_fermi_level_per_eV_per_atom": 0.41, "mean_states_per_eV_per_atom_in_ranges_from_the_fermi_level": {"−1.5 to 0 eV": 0.9, "−0.3 to 0 eV": 0.54, "0 to 0.3 eV": 0.36, "0 to 1.5 eV": 0.25}, "shares_at_the_fermi_level_percent": {"Cu 3d": 33, "Ir 5d": 28, "the rest": 39}, "states_at_the_fermi_level_per_eV_per_atom_of_its_element": {"Ir 5d": 1.04, "Cu 3d": 0.15}}, "ground_state": {"method": "r²SCAN", "program": "our DFT code", "energy_above_hull_meV_per_atom": 43, "magnetic_order": "none"}, "notes_on_the_results": {"notes": ["Within 1.5 eV of the Fermi level the density of states, per eV and atom and averaged over about 0.1 eV, is highest (1.93) at the lower end of that range. Within 1.5 eV of the Fermi level it is lowest (0.17) at +0.75 eV.", "The remaining notes are on the crystal's structure and ground state.", "The crystal's relaxation moved far from the starting structure."]}, "run_times": {"this_property": ["Our DFT code, r²SCAN single point with density of states (9 atoms, 11×11×11 k-mesh, 20×20×20 k-mesh for the density of states): 52 s on 16 vCPUs (Intel Xeon)."]}}